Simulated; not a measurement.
{"series": "β-Hydride elimination from Et in MO2Et2, in the gas", "what_changes": "the central atom, M", "about": "These values are gathered from the members' own records, and the series may have further members that aren't given here. A pair of members is compared in the methods that have both. The methods disagree on it if two put it in opposite orders, each by more than any stated margin, and it's otherwise too close to tell if one is within that margin. Signs are counted likewise. A percentage is null where the mean size is within the margin. Agreement between methods doesn't show that they're right.", "quantities": [{"quantity": "the reaction's enthalpy at 298 K, in kJ/mol", "methods_and_checks": ["Single points, in Gaussian bases, on PBE0-D3(BJ) structures, with shared vibrational and spin–orbit terms. CCSD(T) is in a triple-zeta basis, with MP2's correction to quadruple zeta. A member may never have been made. The check that follows covers only the members that are marked as within it. On 16 measured enthalpies of reductive elimination (of H2, CH4, SiH4 or a halogen, mostly from groups 13 and 14), ωB97M-V is off by a mean of 11 kJ/mol (3.7%), and passes the marks that were set beforehand."], "members": [{"member": "CrO2Et2", "ωB97M-V": 120.3, "PBE0-D3(BJ)": 135.2, "r²SCAN-D4": 135.0, "ωB97M(2)": 113.4, "CCSD(T)": 111.9}, {"member": "MoO2Et2", "ωB97M-V": 120.1, "PBE0-D3(BJ)": 135.3, "r²SCAN-D4": 131.8, "ωB97M(2)": 122.2, "CCSD(T)": 117.9}, {"member": "WO2Et2", "ωB97M-V": 128.2, "PBE0-D3(BJ)": 141.7, "r²SCAN-D4": 137.2, "ωB97M(2)": 129.3, "CCSD(T)": 125.2}], "agreement": {"margin": 4.0, "all methods": {"on_each_member's_sign": {"agree": 3, "disagree": 0}, "on_each_pair's_order": {"agree": 1, "disagree": 0, "too_close_to_tell": 2}}, "PBE0-D3(BJ) against ωB97M-V": {"on_each_member's_sign": {"agree": 3, "disagree": 0}, "on_each_pair's_order": {"agree": 2, "disagree": 0, "too_close_to_tell": 1}, "mean_difference": 14.5, "mean_absolute_difference_as_percent_of_the_mean_size": 11.8, "mean_absolute_difference_in_changes_between_members_as_percent_of_their_mean_size": 21.0}, "r²SCAN-D4 against ωB97M-V": {"on_each_member's_sign": {"agree": 3, "disagree": 0}, "on_each_pair's_order": {"agree": 1, "disagree": 0, "too_close_to_tell": 2}, "mean_difference": 11.8, "mean_absolute_difference_as_percent_of_the_mean_size": 9.6, "mean_absolute_difference_in_changes_between_members_as_percent_of_their_mean_size": 70.4}, "ωB97M(2) against ωB97M-V": {"on_each_member's_sign": {"agree": 3, "disagree": 0}, "on_each_pair's_order": {"agree": 2, "disagree": 0, "too_close_to_tell": 1}, "mean_difference": -1.23, "mean_absolute_difference_as_percent_of_the_mean_size": 2.7, "mean_absolute_difference_in_changes_between_members_as_percent_of_their_mean_size": 111.1}, "CCSD(T) against ωB97M-V": {"on_each_member's_sign": {"agree": 3, "disagree": 0}, "on_each_pair's_order": {"agree": 2, "disagree": 0, "too_close_to_tell": 1}, "mean_difference": -4.53, "mean_absolute_difference_as_percent_of_the_mean_size": 3.7, "mean_absolute_difference_in_changes_between_members_as_percent_of_their_mean_size": 76.5}}}]}